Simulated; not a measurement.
{"formula": "GaCl2", "space_group": "Pnna", "property": "phonon spectrum", "method": {"name": "harmonic phonons by finite displacements in r²SCAN+rVV10", "program": "The DFT code for the forces and phonopy 4.13 for the interpolation, with our own scripts for the force constants and sums", "known_error": "In our tests of r²SCAN on insulators without moments, the highest optical frequency at Γ, without any longitudinal shift, was typically 1.3% from the measured one (91 crystals) and the entropy at 298 K 1.2% (62), with nine in ten within about 6 and 4%, but one soft polar mode was 30% too low."}, "notes": ["The force constants are from frozen waves at 8 distinct wavevectors, on a superlattice that is at least 14 Å across.", "The LO–TO splitting is from Born charges and ε∞ found by perturbation theory with r²SCAN.", "The optical frequencies at Γ are without the shift of the longitudinal modes.", "The sums over the modes are given whether or not the crystal survives to each temperature, and leave out anharmonicity and thermal expansion.", "An instability between the calculated wavevectors could be missed, as could a weak one to a uniform strain.", "The Debye temperature is that of a Debye spectrum with the same mean frequency, and can lie far from the usual one, which rests on the sound waves.", "The dispersion's lines are in the reciprocal axes of the conventional cell, and run from Γ up to the wave that doubles the primitive cell. A point with * is interpolated, which is least sure for the lowest branches, and can make a real mode imaginary. At ζ = 0 the longitudinal modes have their shift for that direction.", "Wavevectors q are in the reciprocal axes of the conventional cell.", "The remaining notes are on the crystal's structure and ground state.", "A real form can lie above another if it is made at high pressure or temperature. DFT can also misrank two forms, as r²SCAN puts rutile above anatase, and hcp Co above bcc.", "The gap of a halide in r²SCAN+rVV10 is typically 25 to 35% too narrow, by our tests."], "caution": "The crystal's structure or ground state is in some doubt; see the notes after the results.", "values": {"has_imaginary_modes": false, "highest_frequency_cm-1": 394, "optical_frequencies_at_gamma_cm-1": [22, 29, 36, 37, 38, 39, 45, 49, 51, 53, 54, 54, 56, 61, 63, 63, 63, 64, 66, 68, 69, 70, 74, 76, 78, 78, 80, 84, 84, 85, 90, 92, 102, 108, 112, 118, 121, 127, 129, 134, 134, 135, 139, 145, 150, 154, 155, 155, 156, 158, 160, 165, 173, 336, 338, 339, 339, 347, 351, 354, 357, 357, 359, 364, 369, 371, 372, 377, 381], "highest_longitudinal_frequency_at_gamma_cm-1": 394, "frequencies_at_zone_boundary_cm-1": {"q = (0, 0, 1/2)": [16, 16, 24, 24, 34, 34, 44, 44, 45, 45, 47, 47, 52, 52, 52, 52, 60, 60, 66, 66, 69, 69, 71, 71, 77, 77, 79, 79, 81, 81, 81, 81, 89, 89, 91, 91, 109, 109, 121, 121, 132, 132, 133, 133, 144, 144, 146, 146, 151, 151, 158, 158, 164, 164, 169, 169, 337, 337, 339, 339, 348, 348, 358, 358, 359, 359, 372, 372, 376, 376, 376, 376], "q = (0, 1/2, 0)": [21, 21, 29, 29, 40, 40, 43, 43, 47, 47, 48, 48, 49, 49, 55, 55, 56, 56, 64, 64, 66, 66, 66, 66, 70, 70, 73, 73, 82, 82, 92, 92, 92, 92, 95, 95, 114, 114, 115, 115, 133, 133, 137, 137, 139, 139, 148, 148, 154, 154, 155, 155, 167, 167, 167, 167, 337, 337, 339, 339, 353, 353, 357, 357, 360, 360, 364, 364, 374, 374, 384, 384], "q = (1/2, 0, 0)": [27, 27, 35, 35, 39, 39, 41, 41, 46, 46, 48, 48, 51, 51, 56, 56, 58, 58, 73, 73, 73, 73, 74, 74, 78, 78, 80, 80, 82, 82, 83, 83, 85, 85, 87, 87, 107, 107, 118, 118, 131, 131, 134, 134, 147, 147, 148, 148, 150, 150, 157, 157, 157, 157, 171, 171, 337, 337, 338, 338, 351, 351, 355, 355, 363, 363, 366, 366, 373, 373, 390, 390], "q = (1/2, 0, 1/2)": [30, 30, 33, 33, 38, 38, 39, 39, 45, 45, 49, 49, 51, 51, 52, 52, 54, 54, 72, 72, 74, 74, 74, 74, 78, 78, 80, 80, 84, 84, 85, 85, 85, 85, 91, 91, 107, 107, 116, 116, 132, 132, 134, 134, 143, 143, 146, 146, 154, 154, 155, 155, 158, 158, 169, 169, 337, 337, 337, 337, 351, 351, 357, 357, 359, 359, 363, 363, 375, 375, 391, 391], "q = (1/2, 1/2, 1/2)": [33, 33, 35, 35, 39, 39, 42, 42, 44, 44, 44, 44, 53, 53, 53, 53, 63, 63, 63, 63, 65, 65, 71, 71, 77, 77, 82, 82, 83, 83, 84, 84, 90, 90, 92, 92, 112, 112, 116, 116, 131, 131, 135, 135, 143, 143, 147, 147, 151, 151, 155, 155, 164, 164, 164, 164, 336, 336, 339, 339, 352, 352, 355, 355, 356, 356, 368, 368, 376, 376, 386, 386], "q = (0, 1/2, 1/2)": [34, 34, 35, 35, 37, 37, 40, 40, 46, 46, 48, 48, 50, 50, 53, 53, 61, 61, 62, 62, 62, 62, 68, 68, 73, 73, 74, 74, 80, 80, 86, 86, 92, 92, 93, 93, 111, 111, 118, 118, 132, 132, 137, 137, 145, 145, 147, 147, 153, 153, 154, 154, 167, 167, 168, 168, 337, 337, 339, 339, 349, 349, 354, 354, 361, 361, 367, 367, 372, 372, 384, 384], "q = (1/2, 1/2, 0)": [36, 36, 36, 36, 38, 38, 38, 38, 46, 46, 46, 46, 57, 57, 57, 57, 61, 61, 61, 61, 68, 68, 68, 68, 78, 78, 78, 78, 82, 82, 82, 82, 92, 92, 92, 92, 114, 114, 114, 114, 133, 133, 133, 133, 145, 145, 145, 145, 153, 153, 153, 153, 165, 165, 165, 165, 337, 337, 337, 337, 356, 356, 356, 356, 360, 360, 360, 360, 382, 382, 382, 382]}, "dispersion_cm-1": {"(ζ, 0, 0)": {"ζ = 0": [0, 0, 0, 22, 29, 36, 37, 38, 39, 45, 49, 51, 54, 54, 56, 59, 61, 63, 63, 64, 66, 67, 69, 69, 70, 76, 77, 78, 80, 84, 84, 85, 90, 92, 102, 108, 111, 112, 118, 121, 127, 129, 134, 134, 135, 145, 149, 150, 154, 155, 155, 156, 158, 160, 173, 176, 336, 338, 339, 339, 347, 351, 354, 357, 359, 364, 369, 371, 372, 375, 377, 394], "ζ = 1/4*": [15, 21, 28, 33, 35, 37, 39, 40, 45, 46, 48, 48, 52, 53, 57, 57, 60, 61, 62, 66, 68, 69, 71, 72, 75, 76, 79, 80, 82, 82, 84, 84, 86, 89, 97, 102, 107, 110, 119, 119, 129, 129, 133, 135, 141, 145, 147, 150, 152, 153, 154, 156, 158, 161, 171, 174, 336, 337, 338, 339, 349, 352, 353, 358, 359, 363, 367, 372, 372, 373, 382, 394], "ζ = 1/2": [27, 27, 35, 35, 39, 39, 41, 41, 46, 46, 48, 48, 51, 51, 56, 56, 58, 58, 73, 73, 73, 73, 74, 74, 78, 78, 80, 80, 82, 82, 83, 83, 85, 85, 87, 87, 107, 107, 118, 118, 131, 131, 134, 134, 147, 147, 148, 148, 150, 150, 157, 157, 157, 157, 171, 171, 337, 337, 338, 338, 351, 351, 355, 355, 363, 363, 366, 366, 373, 373, 390, 390]}, "(0, ζ, 0)": {"ζ = 0": [0, 0, 0, 22, 29, 36, 37, 39, 45, 49, 49, 51, 53, 54, 54, 56, 63, 63, 63, 64, 66, 67, 68, 70, 74, 76, 77, 78, 80, 84, 84, 85, 90, 92, 93, 102, 108, 112, 118, 121, 129, 134, 134, 135, 137, 139, 145, 150, 154, 155, 156, 158, 160, 165, 168, 173, 336, 338, 339, 339, 351, 354, 357, 357, 357, 359, 364, 369, 371, 377, 381, 386], "ζ = 1/4*": [11, 16, 25, 28, 30, 37, 38, 39, 44, 48, 49, 51, 52, 53, 55, 55, 60, 61, 62, 64, 65, 67, 69, 70, 70, 72, 74, 77, 78, 85, 87, 90, 91, 92, 94, 99, 111, 112, 117, 118, 132, 133, 134, 137, 138, 139, 145, 149, 154, 155, 156, 156, 163, 166, 167, 171, 336, 338, 338, 339, 352, 354, 357, 357, 358, 361, 362, 367, 372, 376, 382, 385], "ζ = 1/2": [21, 21, 29, 29, 40, 40, 43, 43, 47, 47, 48, 48, 49, 49, 55, 55, 56, 56, 64, 64, 66, 66, 66, 66, 70, 70, 73, 73, 82, 82, 92, 92, 92, 92, 95, 95, 114, 114, 115, 115, 133, 133, 137, 137, 139, 139, 148, 148, 154, 154, 155, 155, 167, 167, 167, 167, 337, 337, 339, 339, 353, 353, 357, 357, 360, 360, 364, 364, 374, 374, 384, 384]}, "(0, 0, ζ)": {"ζ = 0": [0, 0, 0, 22, 29, 36, 37, 38, 39, 49, 51, 53, 54, 54, 56, 61, 63, 63, 63, 64, 65, 67, 69, 70, 74, 76, 77, 77, 78, 80, 84, 84, 85, 90, 92, 102, 108, 115, 118, 121, 127, 131, 134, 134, 135, 139, 145, 154, 155, 155, 156, 158, 160, 165, 166, 173, 336, 338, 339, 339, 347, 351, 354, 357, 359, 364, 369, 371, 372, 377, 379, 381], "ζ = 1/4*": [10, 12, 21, 27, 32, 33, 37, 37, 41, 46, 50, 51, 52, 53, 57, 60, 61, 62, 64, 65, 66, 67, 69, 74, 74, 74, 78, 79, 80, 80, 83, 83, 84, 90, 92, 98, 108, 112, 120, 121, 129, 131, 133, 134, 138, 141, 146, 151, 153, 153, 158, 158, 162, 165, 166, 172, 336, 338, 338, 339, 347, 351, 353, 359, 360, 361, 370, 372, 374, 375, 378, 379], "ζ = 1/2": [16, 16, 24, 24, 34, 34, 44, 44, 45, 45, 47, 47, 52, 52, 52, 52, 60, 60, 66, 66, 69, 69, 71, 71, 77, 77, 79, 79, 81, 81, 81, 81, 89, 89, 91, 91, 109, 109, 121, 121, 132, 132, 133, 133, 144, 144, 146, 146, 151, 151, 158, 158, 164, 164, 169, 169, 337, 337, 339, 339, 348, 348, 358, 358, 359, 359, 372, 372, 376, 376, 376, 376]}}, "density_of_states": {"bin_width_cm-1": 20, "percent_of_modes": [1, 9, 14, 15, 11, 6, 6, 11, 5, 0, 0, 0, 0, 0, 0, 0, 6, 7, 7, 3]}, "mean_frequency_cm-1": 150, "mean_frequency_by_element_cm-1": {"Ga": 125, "Cl": 162}, "debye_temperature_of_the_mean_frequency_K": 287, "widest_gap_cm-1": 160, "branch_groups": [{"branches": 56, "range_cm-1": [0, 176], "kinetic_energy_percent": {"Cl": 65, "Ga": 35}}, {"branches": 4, "range_cm-1": [336, 339], "kinetic_energy_percent": {"Cl": 100}}, {"branches": 12, "range_cm-1": [347, 394], "kinetic_energy_percent": {"Cl": 62, "Ga": 38}}], "zero_point_energy_meV_per_atom": 27.8, "vibrational_free_energy_meV_per_atom": {"50 K": 26, "100 K": 19, "200 K": -8, "298 K": -46, "600 K": -205, "1000 K": -475}, "vibrational_entropy_J_per_K_mol_atoms": {"50 K": 8.5, "100 K": 18.7, "200 K": 32.4, "298 K": 41.5, "600 K": 58.3, "1000 K": 70.9}, "isochoric_heat_capacity_J_per_K_mol_atoms": {"50 K": 11.7, "100 K": 17.4, "200 K": 21.9, "298 K": 23.4, "600 K": 24.5, "1000 K": 24.8}, "isochoric_specific_heat_at_298_K_J_per_g_K": 0.499, "mean_on_site_force_constant_N_per_m": {"Ga": 124, "Cl": 82}, "rms_displacement_along_one_axis_at_298_K_Å": {"Ga": 0.196, "Cl": 0.187}, "rms_displacement_along_one_axis_at_0_K_Å": {"Ga": 0.062, "Cl": 0.07}, "rms_displacement_by_axis_at_298_K_Å": {"Ga": {"a": 0.186, "b": 0.202, "c": 0.2}, "Cl": {"a": 0.174, "b": 0.198, "c": 0.189}}}, "structure": {"cell": {"a": 7.139, "b": 9.377, "c": 9.414}, "sites": [["Ga", "4c", 0.25, 0, 0.1818], ["Ga", "4d", 0.6697, 0.25, 0.25], ["Cl", "8e", 0.0066, 0.046, 0.3155], ["Cl", "8e", 0.1643, 0.6814, 0.4489]], "relaxed_in": "r²SCAN+rVV10", "starting_structure": "a measured one from the Crystallography Open Database"}, "ground_state": {"method": "r²SCAN+rVV10", "program": "dft", "energy_above_hull_meV_per_atom": 30, "magnetic_order": "none"}, "notes_on_the_results": {"notes": ["The zone's boundary is listed only where a wave doubles the cell. The softest mode there has 52% of its kinetic energy on Cl and 48% on Ga, and moves the atoms mostly along b.", "The remaining notes are on the crystal's structure and ground state.", "Its volume ends 6% smaller than in the measured structure from which it began, which is beyond the usual error.", "The crystal lies 30 meV per atom above another structure of this formula, one built by analogy with a form of GaBrCl, in space group C2/m."]}, "run_times": {"this_property": ["r²SCAN+rVV10 single point (24 atoms, 16 k-points): 31 s on 4 vCPUs (AMD EPYC).", "r²SCAN+rVV10 single point, 85 runs: from 7 s (24 atoms, 16 k-points) to 31 s (48 atoms, 8 k-points) on 16 vCPUs, summing to 25 min.", "r²SCAN DFPT permittivity and Born charges with their ground state (24 atoms, 16 k-points, further k-points of its own for the field's response): 28 s on 16 vCPUs (AMD EPYC).", "phonopy, phonon spectrum and thermal properties from given force constants (24 atoms): 4 s on 4 vCPUs (AMD EPYC).", "phonopy, phonon density of states from given force constants (24 atoms): 3 s on 4 vCPUs (AMD EPYC).", "phonopy, phonon dispersion from given force constants (24 atoms): 2 s on 4 vCPUs (Intel Xeon).", "Together these used 6.8 vCPU-hours."]}}